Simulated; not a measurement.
{"material": "amorphous Hf₇₉Zr₁₅Ba₆ oxide", "nominal_atomic_percent": {"Ba": 2.04, "Hf": 26.87, "O": 65.99, "Zr": 5.1}, "how_its_cells_were_made": "The learned potential PET-MAD-S 1.6 cooled 6 melts of about 100 atoms (starting temperature 4200 to 4500 K) at 93 to 99 K/ps, with its pressure corrected to DFT's, to 45% of their starting temperature, and then to 300 K in a few ps. VASP, in r²SCAN+rVV10 without spin, then relaxed each glass's atoms and volume at 0 K. Springs kept the hot anions from pairing. So fast a quench leaves more disorder than a real glass has, and the composition may really crystallise or unmix.", "cell": "Number 4 of 6. One cell's values scatter about the glass's.", "atoms_in_the_cell": {"Ba": 2, "Hf": 27, "O": 66, "Zr": 5}, "structure": {"method": "A learned potential's quench, last relaxed in r²SCAN+rVV10 by our DFT code.", "cubic_cell_side_angstrom": 10.823, "positions_angstrom": {"Ba": [[2.32, 7.72, 1.98], [6.91, 4.29, 4.46]], "Hf": [[6.26, 2.04, 1.62], [3.43, 1.87, 6.39], [0.68, 5.47, 3.87], [5.78, 10.81, 8.3], [2.44, 10.73, 9.09], [5.26, 5.78, 1.0], [2.8, 3.16, 0.86], [8.15, 2.41, 7.46], [1.17, 7.99, 6.41], [0.23, 2.29, 8.87], [1.9, 5.09, 8.6], [4.17, 9.48, 5.82], [5.53, 9.33, 0.47], [3.71, 7.66, 9.08], [0.83, 0.33, 0.98], [6.43, 7.96, 3.3], [9.26, 7.83, 4.61], [10.0, 2.64, 2.38], [9.69, 5.67, 7.36], [3.36, 5.03, 5.64], [7.74, 4.01, 10.44], [0.32, 8.1, 9.54], [10.63, 5.26, 0.27], [8.52, 0.17, 10.39], [9.38, 8.51, 1.55], [7.49, 7.32, 9.76], [0.84, 10.58, 4.25]], "O": [[5.29, 8.08, 4.93], [9.21, 8.74, 10.21], [2.19, 10.61, 2.63], [4.25, 9.82, 9.61], [5.27, 5.46, 6.46], [3.93, 7.91, 7.06], [4.18, 3.3, 5.12], [2.31, 1.22, 10.66], [10.74, 7.27, 3.31], [4.08, 0.47, 4.87], [1.94, 1.55, 8.0], [8.68, 5.86, 10.55], [4.29, 7.64, 0.27], [10.57, 9.24, 5.33], [3.73, 10.75, 7.38], [2.51, 6.26, 4.24], [10.4, 7.85, 7.66], [6.85, 9.71, 9.8], [5.62, 6.21, 2.93], [6.42, 4.04, 1.35], [10.06, 1.69, 7.17], [10.07, 1.17, 4.11], [10.79, 7.26, 0.65], [7.51, 1.73, 5.68], [4.26, 3.14, 10.23], [6.09, 9.62, 6.82], [3.16, 3.79, 7.42], [9.77, 1.06, 1.08], [1.46, 9.53, 10.64], [9.35, 3.9, 1.01], [6.25, 5.45, 10.05], [1.79, 8.95, 8.18], [7.96, 6.61, 7.86], [5.17, 0.42, 0.91], [1.14, 2.19, 1.92], [10.47, 6.38, 5.62], [7.92, 9.43, 4.23], [8.87, 4.08, 6.41], [7.71, 0.73, 8.49], [0.87, 4.93, 1.96], [1.97, 6.21, 6.94], [3.48, 5.02, 1.21], [10.69, 9.77, 2.38], [5.77, 7.62, 8.75], [9.3, 3.23, 9.25], [6.72, 7.63, 0.85], [1.23, 3.82, 10.19], [10.58, 0.47, 9.68], [4.96, 9.21, 2.5], [1.54, 1.33, 5.35], [10.09, 3.89, 4.01], [8.35, 7.36, 2.79], [0.44, 3.97, 7.5], [8.0, 2.28, 2.81], [1.96, 6.86, 9.82], [6.96, 3.64, 8.54], [3.86, 5.65, 8.95], [2.24, 9.23, 5.14], [7.93, 10.0, 1.32], [10.75, 5.87, 9.1], [5.15, 1.93, 7.66], [7.41, 1.89, 0.02], [4.13, 2.32, 2.17], [6.13, 0.82, 3.3], [7.57, 6.89, 5.21], [1.56, 4.06, 5.15]], "Zr": [[7.94, 0.63, 4.13], [4.97, 3.94, 8.61], [6.13, 7.25, 6.72], [4.15, 0.39, 2.84], [0.05, 2.83, 5.63]]}}, "density": {"method": "The volume that VASP's r²SCAN+rVV10 gave after the learned potential's quench.", "known_error": "It was 4% from the measured density (root mean square) in 45 oxide glasses and dense films.", "g_per_cm3": 8.65}, "thermal_conductivity": {"method": "Calculated by the harmonic theory of Allen and Feldman, in r²SCAN+rVV10 without spin, by our plane-wave PAW DFT code. That relaxed the cell's atoms again at its volume, to 0.003 eV/Å, and found its force constants by perturbation theory, at 500 eV and Γ. They were interpolated to 4×4×4 wavevectors, with the long-ranged forces of the Born charges. A mode's diffusivity sums its couplings to the others by the heat flux, and we gave that sum's delta function a Gaussian's standard deviation of 1.1 meV, which is four spacings of the lower half of the modes. The modes have Bose–Einstein statistics, and the structure is frozen at every temperature. Anharmonicity, the long free paths of sound waves, any electrons' heat and a film's interfaces are left out.", "known_error": "It usually reads low, and it failed its check on films. For about 55 bulk oxide glasses at room temperature, it gave a median 0.8 of the measured value, and 0.65 to 1.1 for eight in ten. About a quarter of those were measured as diffusivities, which we multiplied by our own heat capacities. For 19 oxide and nitride films the median was 0.8 too, but that range was 0.5 to 1.6, and it predicted the changes between one laboratory's films no better than assuming none. In–Zn and In–Ga–Zn oxides read 0.45 to 0.75, and no oxide of Hf or Zr could be checked. Other temperatures are nearly unchecked, and the cold values can be much lower still, as Si₃N₄'s was at 100 K.", "at_300_k_w_per_m_k": 0.795, "along_x_y_and_z_at_300_k_w_per_m_k": [0.846, 0.777, 0.761], "by_temperature_w_per_m_k": {"100 K": 0.385, "150 K": 0.534, "200 K": 0.649, "250 K": 0.734, "300 K": 0.795, "400 K": 0.871, "500 K": 0.914, "600 K": 0.939}}, "dielectric_response": {"method": "Perturbation theory in r²SCAN+rVV10 by our DFT code, on a shifted 2×2×2 mesh, with the ions' part from the harmonic modes at Γ. One soft mode can dominate that part in a cell.", "known_error": "These weren't themselves checked against measurements. In 356 oxide cells both constants were a median 2% above those of a method in VASP, whose static constant erred by about 25% against measured oxides. That one was 1.6 to 1.8 times too high for five of nine films with much La or Zr, and only 0.4 to 0.6 of the four highest measured constants, those of Nb₂O₅, SrTa₂O₆, LaLuO₃ and a bismuth borate.", "electronic_dielectric_constant": 4.37, "static_dielectric_constant": 20.7, "mean_born_charges_e": {"Ba": 2.91, "Hf": 4.97, "O": -2.5, "Zr": 5.08}}, "run_times": ["r²SCAN+rVV10 relaxation, perturbation theory with a field and Allen–Feldman sums in our DFT code (100 atoms): 817 s on 16 vCPUs (AMD EPYC)."]}